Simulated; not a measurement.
{"formula": "Ca6Ag2AuN", "space_group": "P2_1/c", "property": "plasma frequency and Fermi velocity", "method": {"name": "r²SCAN", "program": "The DFT code and BoltzTraP2 26.3.1", "known_error": "In our tests on 28 metals, its plasma frequencies missed the measured ones by 13% in the median and were mostly too high, most of all in the magnets Fe and FeSn, at 1.7 and 2.6 times the measured."}, "notes": ["BoltzTraP2 interpolated the bands from 6088 irreducible k-points. The sums over the Fermi surface are at 300 K, without spin–orbit coupling. The plasma frequency is Drude's, unscreened. All electrons are taken to have one mean free path λ, which isn't calculated. Correlations that make electrons heavier are left out."], "values": {"plasma_frequency_eV": 1.39, "rms_fermi_velocity_1e5_m_per_s": 2.6, "resistivity_times_mean_free_path_1e-16_ohm_m2": 70.8, "lowest_plasma_frequency_eV": 1.28, "highest_plasma_frequency_eV": 1.5, "resistivity_times_mean_free_path_along_best_axis_1e-16_ohm_m2": 61.6, "resistivity_times_mean_free_path_along_worst_axis_1e-16_ohm_m2": 79.1}, "structure": {"cell": {"a": 6.952, "b": 7.561, "c": 12.137, "beta": 123.04}, "sites": [["Ca", "4e", 0.1592, 0.1681, 0.451], ["Ca", "4e", 0.2876, 0.7163, 0.4465], ["Ca", "4e", 0.384, 0.0288, 0.272], ["Ag", "4e", 0.2088, 0.0864, 0.7478], ["Au", "2a", 0, 0, 0], ["N", "2d", 0.5, 0, 0.5]], "relaxed_in": "r²SCAN", "starting_structure": "a calculated one from the Alexandria database"}, "ground_state": {"method": "r²SCAN", "program": "dft", "energy_above_hull_meV_per_atom": 60, "magnetic_order": "none"}, "notes_on_the_results": {"notes": ["The plasma frequency is 1.50 eV along c, 1.39 normal to the bc plane and 1.28 along b, with a root mean square of 1.39. On their own k-mesh, these sums have 0.29 states per eV and atom at the Fermi level.", "The resistivity times λ is 61.6 × 10⁻¹⁶ Ω m² at 14° from c, 74.2 at 14° from the normal to the bc plane and 79.1 along b, with a harmonic mean of 70.8."]}, "run_times": {"this_property": ["r²SCAN single point with band energies, 17 runs (20 atoms, 90 k-points): from 27 s (bands at 320 k-points) to 3.6 min (bands at 1,015 k-points) on 16 vCPUs, summing to 21 min.", "BoltzTraP2, band interpolation and Boltzmann transport, 5 runs (20 atoms, 8 bands): from 3 s (45 irreducible k-points) to 23 s (2,124 irreducible k-points) on 4 vCPUs (AMD EPYC), summing to 37 s.", "BoltzTraP2, band interpolation and Boltzmann transport (20 atoms, 8 bands, 6,088 irreducible k-points): 1.9 min on 32 vCPUs (AMD EPYC).", "Together these used 6.7 vCPU-hours."]}}